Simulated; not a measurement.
{"formula": "Ba4Rh2Ag5", "space_group": "P2/m", "property": "optical response and colour of a metal", "method": {"name": "r²SCAN", "program": "dft", "known_error": "In our tests on 21 metals, its reflectance near 633 nm missed the measured one by 4 percentage points in the median, but by 19 to 28 in copper, TiN and AuAl₂, and in an earlier test by 38 in VN."}, "notes": ["The spectrum is that of independent particles, without local fields or spin–orbit coupling. The free electrons' damping isn't calculated, but taken as 0.1 eV. The transitions between bands are smeared by 0.1 eV, and their lifetimes, which would smooth peaks and dips, are left out.", "A reflectance is a flat surface's at normal incidence, and the colour is that of its mirror reflection in daylight. They and ε are means over polarisations. The film is free-standing and has that mean ε, and the sunlight is AM1.5G. The sphere is far smaller than the wavelength, and a value for a range is a mean over photon energy.", "r²SCAN puts the filled d bands of Ag too high, so any transitions from them begin too low, in a true metal by some tenths of an eV.", "The lowest plasmon is taken as the first energy at which ε₁ rises through zero with an ε₂ under 2, or under 5 if that zero is sharp. The strongest peak of energy loss can lie far higher."], "values": {"unscreened_plasma_energy_of_free_electrons_eV": 2.94, "least_unscreened_plasma_energy_over_polarisations_eV": 2.37, "polarisation_of_plasmon_and_onset": "in the direction in which the crystal conducts best", "lowest_plasmon_eV": 7.94, "interband_onset_eV": null, "reflectance_percent": {"450 nm": 44, "550 nm": 48, "633 nm": 48, "650 nm": 48}, "permittivity_at_633_nm": {"ε1": 0.43, "ε2": 14}, "interband_ε2": {"0.5 eV": 32, "0.75 eV": 23, "1 eV": 19, "1.25 eV": 18, "1.5 eV": 15, "2 eV": 14, "3 eV": 9.3, "5 eV": 3.7}, "colour_CIELAB": {"L*": 75, "a*": -1, "b*": 3, "C*": 3}, "sunlight_absorbed_by_an_opaque_piece_percent": 50, "daylight_through_a_10_nm_film_percent": 34, "width_of_hyperbolic_range_eV": 0.0, "absorption_of_a_small_sphere_in_water_um2_per_um3": {"400 to 700 nm": 21, "700 to 1350 nm": 7.5}, "mean_interband_ε2_from_800_to_2500_nm": 20}, "structure": {"cell": {"a": 7.488, "b": 4.713, "c": 8.707, "beta": 92.81}, "sites": [["Ba", "2m", 0.2659, 0, 0.5996], ["Ba", "2m", 0.2795, 0, 0.143], ["Rh", "2n", 0.4215, 0.5, 0.3676], ["Ag", "1b", 0, 0.5, 0], ["Ag", "2n", 0.0505, 0.5, 0.3365], ["Ag", "2n", 0.3517, 0.5, 0.872]], "relaxed_in": "r²SCAN", "starting_structure": "a calculated one from the Alexandria database"}, "ground_state": {"method": "r²SCAN", "program": "dft", "energy_above_hull_meV_per_atom": 96, "magnetic_order": "none"}, "notes_on_the_results": {"notes": ["The free electrons' plasma energy is 2.94 eV (3.4 at 23° from c, 2.9 at 26° from a and 2.4 along b). The plasmon is given for light polarised in the direction in which the crystal conducts best. That polarisation's ε₁ first rises through zero at 0.93 eV, but with an ε₂ of 21 that is too damped to count as a plasmon. The lowest zero that is sharp, or has little loss, is the plasmon at 7.94 eV.", "For light polarised in the direction in which the crystal conducts best, the ε₂ of the transitions between bands is already over 1 at 0.3 eV, the lowest energy that is looked at, so no onset is given. A clear window, in which it stays under 1 just above the plasmon, is looked for only where the plasmon lies under 5 eV.", "At 633 nm, by axis, ε is −2.8 + 15i nearly perpendicular to the bc plane, −0.81 + 15i at 3° from c and 4.9 + 12i along b. Depending on the polarisation, the reflectance runs from 40 to 53%, a contrast of 13 points.", "The absorption of a small sphere of it in water has no strong, clear peak between 0.5 and 5 eV, but rises to 89 μm² per μm³ by 5 eV. The sphere's plasmon needs ε₁ near −3.5 and a small ε₂.", "From 0.86 eV to 3.55 eV, ε₁ is negative for one polarisation and positive for another, and that is the widest of several such stretches. But to count as hyperbolic it has to be larger in size than ε₂ in both, and no such range is 0.05 eV wide. Within that stretch it comes nearest at 2.70 eV, where ε is −4.2 + 10i at 12° from c and 4.1 + 9.9i along b."]}, "run_times": {"this_property": ["r²SCAN single point with independent-particle optics (11 atoms, 200 k-points, 100-point k-mesh for the optics, 201 bands, k·p interpolation between the k-points): 38 s on 16 vCPUs (Intel Xeon)."]}}